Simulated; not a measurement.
{"material": "amorphous Sc₀.₇Ca₀.₃O₁.₁₆N₀.₁₃ on GaN", "family": "amorphous insulators on GaN and silicon carbide", "design": {"channel": "GaN", "host": "Sc", "guest": "Ca", "share": 0.3, "nitrogen": 0.1}, "what": "one periodic stack of amorphous Sc₀.₇Ca₀.₃O₁.₁₆N₀.₁₃ and GaN(0001), with two interfaces", "formula": "Ca15Ga120Sc35H18N127O66", "method": "Quenched from the melt with the learned potential PET-MAD, and partly relaxed in r²SCAN with the channel's inner planes held. The barriers use this stack's line-up, HSE06 edges for the channel, and dielectric-dependent PBE0 edges for the vibrating glass. The channel is two mirrored halves, whose backs are capped with hydrogen and face each other across a gap.", "check_against_measurements": {"summary": "Barriers for holes were compared with 18 photoemission values from three groups, mostly of simple oxides on GaN. A change of insulator within one group's values was 0.63 eV off, against 1.03 eV for predicting no change, but among the metal oxides alone it was hardly better than predicting no change. Barriers for electrons failed the same check (1.6 eV off, no better than no change), and oxynitrides, the interface's own dipole and the other properties are unchecked.", "properties": {"barrier for holes": {"bar": "missed, with an error in a change of 0.63 eV, where 0.5 was allowed and predicting no change gives 1.03", "least_change_taken_as_resolved": "0.65 eV"}}, "failed": {"barrier for electrons": "an error in a change of 1.63 eV, against a bar of 0.50 and 1.60 for predicting no change"}}, "known_limit": "Against 12 measured cases on GaN and SiC, ten of this method's conduction edges were within about 0.8 eV, as often high as low. MgO's was about 3 eV too low, and that of an oxide of Al and Ti 1.5 eV too high. So a change in the barrier for electrons between insulators was no better than predicting none.", "caveats": ["By our own rule, a cell is partly crystallised if its cations' strongest Bragg peak is over half a perfect crystal's. Glassy ones have 0.15 to 0.4 of it, and some lie between.", "The hybrid's gaps of these glasses can miss those of real films by about 2 eV either way. Silica's is 9.9 eV against a measured 8.9 (Afanas'ev and Stesmans, 2000), and MgO's barriers on GaN are 2.3 eV for holes and 0.1 for electrons, against a measured 1.2 and 2.8 (Supardan and colleagues, 2019)."], "quench_ps": 13.8, "partly_crystallised": false, "strongest_bragg_peak_of_the_cations": 0.493, "barriers_ev": {"electrons": 1.316, "holes": 0.141}, "r2scan_gap_at_one_k_point_ev": 2.201, "largest_force_left_ev_angstrom": 0.052, "structure_from_learned_potential": {"lattice_angstrom": [[9.567, 5.524, 0.0], [-9.567, 5.524, 0.0], [0.0, 0.0, 46.686]], "sites_fractional": [["Ga", 0.9986, 0.4966, 0.5992], ["Ga", 0.1661, 0.8308, 0.6004], ["Ga", 0.0028, 0.9963, 0.6021], ["Ga", 0.1675, 0.3277, 0.6005], ["Ga", 0.3335, 0.6623, 0.5998], ["Ga", 0.3353, 0.1626, 0.6028], ["Ga", 0.5007, 0.496, 0.5998], ["Ga", 0.6673, 0.8296, 0.6011], ["Ga", 0.5008, 0.9984, 0.6013], ["Ga", 0.666, 0.3299, 0.6002], ["Ga", 0.8343, 0.6647, 0.6022], ["Ga", 0.8329, 0.1615, 0.6011], ["N", 0.1668, 0.6636, 0.587], ["N", 0.3345, 0.9967, 0.5874], ["N", 0.1683, 0.1625, 0.5875], ["N", 0.3334, 0.4955, 0.5868], ["N", 0.5008, 0.8314, 0.5876], ["N", 0.4998, 0.3293, 0.587], ["N", 0.667, 0.6643, 0.5872], ["N", 0.8349, 0.9962, 0.588], ["N", 0.6674, 0.1636, 0.5873], ["N", 0.8323, 0.4965, 0.5868], ["N", 0.9997, 0.8305, 0.587], ["N", 0.9998, 0.3286, 0.5875], ["Ga", 0.1668, 0.6667, 0.5451], ["Ga", 0.3336, 0.9999, 0.5456], ["Ga", 0.167, 0.1657, 0.5457], ["Ga", 0.3333, 0.4992, 0.545], ["Ga", 0.5004, 0.8335, 0.5455], ["Ga", 0.4996, 0.3324, 0.5453], ["Ga", 0.6671, 0.6666, 0.5455], ["Ga", 0.834, 0.9994, 0.5458], ["Ga", 0.6667, 0.1663, 0.5454], ["Ga", 0.8329, 0.4999, 0.5452], ["Ga", 0.9997, 0.8331, 0.5455], ["Ga", 0.0, 0.3325, 0.5453], ["N", 0.0, 0.5, 0.5317], ["N", 0.1667, 0.8333, 0.5317], ["N", 0.0, 0.0, 0.5317], ["N", 0.1667, 0.3333, 0.5317], ["N", 0.3333, 0.6667, 0.5317], ["N", 0.3333, 0.1667, 0.5317], ["N", 0.5, 0.5, 0.5317], ["N", 0.6667, 0.8333, 0.5317], ["N", 0.5, 0.0, 0.5317], ["N", 0.6667, 0.3333, 0.5317], ["N", 0.8333, 0.6667, 0.5317], ["N", 0.8333, 0.1667, 0.5317], ["Ga", 0.0, 0.5, 0.4897], ["Ga", 0.1667, 0.8333, 0.4897], ["Ga", 0.0, 0.0, 0.4897], ["Ga", 0.1667, 0.3333, 0.4897], ["Ga", 0.3333, 0.6667, 0.4897], ["Ga", 0.3333, 0.1667, 0.4897], ["Ga", 0.5, 0.5, 0.4897], ["Ga", 0.6667, 0.8333, 0.4897], ["Ga", 0.5, 0.0, 0.4897], ["Ga", 0.6667, 0.3333, 0.4897], ["Ga", 0.8333, 0.6667, 0.4897], ["Ga", 0.8333, 0.1667, 0.4897], ["N", 0.1667, 0.6667, 0.476], ["N", 0.3333, 1.0, 0.476], ["N", 0.1667, 0.1667, 0.476], ["N", 0.3333, 0.5, 0.476], ["N", 0.5, 0.8333, 0.476], ["N", 0.5, 0.3333, 0.476], ["N", 0.6667, 0.6667, 0.476], ["N", 0.8333, 1.0, 0.476], ["N", 0.6667, 0.1667, 0.476], ["N", 0.8333, 0.5, 0.476], ["N", 0.0, 0.8333, 0.476], ["N", 1.0, 0.3333, 0.476], ["Ga", 0.1667, 0.6667, 0.4341], ["Ga", 0.3333, 1.0, 0.4341], ["Ga", 0.1667, 0.1667, 0.4341], ["Ga", 0.3333, 0.5, 0.4341], ["Ga", 0.5, 0.8333, 0.4341], ["Ga", 0.5, 0.3333, 0.4341], ["Ga", 0.6667, 0.6667, 0.4341], ["Ga", 0.8333, 1.0, 0.4341], ["Ga", 0.6667, 0.1667, 0.4341], ["Ga", 0.8333, 0.5, 0.4341], ["Ga", 0.0, 0.8333, 0.4341], ["Ga", 1.0, 0.3333, 0.4341], ["N", 0.0, 0.5, 0.4204], ["N", 0.1667, 0.8333, 0.4204], ["N", 0.0, 0.0, 0.4204], ["N", 0.1667, 0.3333, 0.4204], ["N", 0.3333, 0.6667, 0.4204], ["N", 0.3333, 0.1667, 0.4204], ["N", 0.5, 0.5, 0.4204], ["N", 0.6667, 0.8333, 0.4204], ["N", 0.5, 0.0, 0.4204], ["N", 0.6667, 0.3333, 0.4204], ["N", 0.8333, 0.6667, 0.4204], ["N", 0.8333, 0.1667, 0.4204], ["Ga", 0.0, 0.5, 0.3785], ["Ga", 0.1667, 0.8333, 0.3785], ["Ga", 0.0, 0.0, 0.3785], ["Ga", 0.1667, 0.3333, 0.3785], ["Ga", 0.3333, 0.6667, 0.3785], ["Ga", 0.3333, 0.1667, 0.3785], ["Ga", 0.5, 0.5, 0.3785], ["Ga", 0.6667, 0.8333, 0.3785], ["Ga", 0.5, 0.0, 0.3785], ["Ga", 0.6667, 0.3333, 0.3785], ["Ga", 0.8333, 0.6667, 0.3785], ["Ga", 0.8333, 0.1667, 0.3785], ["N", 0.1667, 0.6667, 0.3648], ["N", 0.3333, 1.0, 0.3648], ["N", 0.1667, 0.1667, 0.3648], ["N", 0.3333, 0.5, 0.3648], ["N", 0.5, 0.8333, 0.3648], ["N", 0.5, 0.3333, 0.3648], ["N", 0.6667, 0.6667, 0.3648], ["N", 0.8333, 1.0, 0.3648], ["N", 0.6667, 0.1667, 0.3648], ["N", 0.8333, 0.5, 0.3648], ["N", 0.0, 0.8333, 0.3648], ["N", 1.0, 0.3333, 0.3648], ["H", 0.3333, 1.0, 0.3429], ["H", 0.1667, 0.1667, 0.3429], ["H", 0.3333, 0.5, 0.3429], ["H", 0.5, 0.8333, 0.3429], ["H", 0.6667, 0.6667, 0.3429], ["H", 0.6667, 0.1667, 0.3429], ["H", 0.8333, 0.5, 0.3429], ["H", 0.0, 0.8333, 0.3429], ["H", 1.0, 0.3333, 0.3429], ["Ga", 0.9981, 0.4982, 0.0003], ["Ga", 0.1678, 0.832, 0.9999], ["Ga", 0.0028, 0.0036, 0.0011], ["Ga", 0.165, 0.3335, 0.0001], ["Ga", 0.3361, 0.6689, 0.0031], ["Ga", 0.3336, 0.1626, 0.9986], ["Ga", 0.5007, 0.4997, 0.0075], ["Ga", 0.6714, 0.8377, 0.0008], ["Ga", 0.5021, 0.0004, 0.9991], ["Ga", 0.6678, 0.332, 0.9969], ["Ga", 0.8373, 0.6656, 0.9971], ["Ga", 0.8323, 0.1671, 0.9995], ["N", 0.1655, 0.6654, 0.0144], ["N", 0.3345, 0.9979, 0.0136], ["N", 0.1711, 0.169, 0.0137], ["N", 0.3335, 0.4991, 0.0147], ["N", 0.5042, 0.8364, 0.0147], ["N", 0.501, 0.3316, 0.0127], ["N", 0.6705, 0.6674, 0.0128], ["N", 0.8367, 0.0038, 0.0144], ["N", 0.6662, 0.1675, 0.0132], ["N", 0.8304, 0.4986, 0.0128], ["N", 0.0003, 0.8331, 0.0131], ["N", 0.9982, 0.3321, 0.0142], ["Ga", 0.1656, 0.6666, 0.0559], ["Ga", 0.3336, 0.9993, 0.0553], ["Ga", 0.1675, 0.167, 0.0554], ["Ga", 0.3316, 0.4994, 0.0569], ["Ga", 0.5011, 0.8349, 0.056], ["Ga", 0.5004, 0.3306, 0.0558], ["Ga", 0.6697, 0.6689, 0.056], ["Ga", 0.8343, 0.0016, 0.0559], ["Ga", 0.6669, 0.1668, 0.055], ["Ga", 0.8326, 0.4996, 0.0548], ["Ga", 0.0001, 0.8331, 0.0551], ["Ga", 0.9992, 0.333, 0.0556], ["N", 0.0, 0.5, 0.0693], ["N", 0.1667, 0.8333, 0.0693], ["N", 0.0, 0.0, 0.0693], ["N", 0.1667, 0.3333, 0.0693], ["N", 0.3333, 0.6667, 0.0693], ["N", 0.3333, 0.1667, 0.0693], ["N", 0.5, 0.5, 0.0693], ["N", 0.6667, 0.8333, 0.0693], ["N", 0.5, 0.0, 0.0693], ["N", 0.6667, 0.3333, 0.0693], ["N", 0.8333, 0.6667, 0.0693], ["N", 0.8333, 0.1667, 0.0693], ["Ga", 0.0, 0.5, 0.1113], ["Ga", 0.1667, 0.8333, 0.1113], ["Ga", 0.0, 0.0, 0.1113], ["Ga", 0.1667, 0.3333, 0.1113], ["Ga", 0.3333, 0.6667, 0.1113], ["Ga", 0.3333, 0.1667, 0.1113], ["Ga", 0.5, 0.5, 0.1113], ["Ga", 0.6667, 0.8333, 0.1113], ["Ga", 0.5, 0.0, 0.1113], ["Ga", 0.6667, 0.3333, 0.1113], ["Ga", 0.8333, 0.6667, 0.1113], ["Ga", 0.8333, 0.1667, 0.1113], ["N", 0.1667, 0.6667, 0.125], ["N", 0.3333, 1.0, 0.125], ["N", 0.1667, 0.1667, 0.125], ["N", 0.3333, 0.5, 0.125], ["N", 0.5, 0.8333, 0.125], ["N", 0.5, 0.3333, 0.125], ["N", 0.6667, 0.6667, 0.125], ["N", 0.8333, 1.0, 0.125], ["N", 0.6667, 0.1667, 0.125], ["N", 0.8333, 0.5, 0.125], ["N", 0.0, 0.8333, 0.125], ["N", 1.0, 0.3333, 0.125], ["Ga", 0.1667, 0.6667, 0.1669], ["Ga", 0.3333, 1.0, 0.1669], ["Ga", 0.1667, 0.1667, 0.1669], ["Ga", 0.3333, 0.5, 0.1669], ["Ga", 0.5, 0.8333, 0.1669], ["Ga", 0.5, 0.3333, 0.1669], ["Ga", 0.6667, 0.6667, 0.1669], ["Ga", 0.8333, 1.0, 0.1669], ["Ga", 0.6667, 0.1667, 0.1669], ["Ga", 0.8333, 0.5, 0.1669], ["Ga", 0.0, 0.8333, 0.1669], ["Ga", 1.0, 0.3333, 0.1669], ["N", 0.0, 0.5, 0.1806], ["N", 0.1667, 0.8333, 0.1806], ["N", 0.0, 0.0, 0.1806], ["N", 0.1667, 0.3333, 0.1806], ["N", 0.3333, 0.6667, 0.1806], ["N", 0.3333, 0.1667, 0.1806], ["N", 0.5, 0.5, 0.1806], ["N", 0.6667, 0.8333, 0.1806], ["N", 0.5, 0.0, 0.1806], ["N", 0.6667, 0.3333, 0.1806], ["N", 0.8333, 0.6667, 0.1806], ["N", 0.8333, 0.1667, 0.1806], ["Ga", 0.0, 0.5, 0.2225], ["Ga", 0.1667, 0.8333, 0.2225], ["Ga", 0.0, 0.0, 0.2225], ["Ga", 0.1667, 0.3333, 0.2225], ["Ga", 0.3333, 0.6667, 0.2225], ["Ga", 0.3333, 0.1667, 0.2225], ["Ga", 0.5, 0.5, 0.2225], ["Ga", 0.6667, 0.8333, 0.2225], ["Ga", 0.5, 0.0, 0.2225], ["Ga", 0.6667, 0.3333, 0.2225], ["Ga", 0.8333, 0.6667, 0.2225], ["Ga", 0.8333, 0.1667, 0.2225], ["N", 0.1667, 0.6667, 0.2362], ["N", 0.3333, 1.0, 0.2362], ["N", 0.1667, 0.1667, 0.2362], ["N", 0.3333, 0.5, 0.2362], ["N", 0.5, 0.8333, 0.2362], ["N", 0.5, 0.3333, 0.2362], ["N", 0.6667, 0.6667, 0.2362], ["N", 0.8333, 1.0, 0.2362], ["N", 0.6667, 0.1667, 0.2362], ["N", 0.8333, 0.5, 0.2362], ["N", 0.0, 0.8333, 0.2362], ["N", 1.0, 0.3333, 0.2362], ["H", 0.3333, 1.0, 0.2581], ["H", 0.1667, 0.1667, 0.2581], ["H", 0.3333, 0.5, 0.2581], ["H", 0.5, 0.8333, 0.2581], ["H", 0.6667, 0.6667, 0.2581], ["H", 0.6667, 0.1667, 0.2581], ["H", 0.8333, 0.5, 0.2581], ["H", 0.0, 0.8333, 0.2581], ["H", 1.0, 0.3333, 0.2581], ["O", 0.8317, 0.4843, 0.6882], ["Sc", 0.7708, 0.137, 0.7234], ["Ca", 0.0239, 0.032, 0.8791], ["Ca", 0.3518, 0.123, 0.8661], ["O", 0.1586, 0.3388, 0.9615], ["O", 0.6186, 0.0556, 0.8433], ["O", 0.5015, 0.7842, 0.8643], ["O", 0.004, 0.0091, 0.9612], ["Sc", 0.6715, 0.496, 0.6624], ["Ca", 0.813, 0.5678, 0.8419], ["O", 0.6596, 0.8274, 0.6416], ["O", 0.486, 0.0803, 0.7821], ["O", 0.301, 0.7772, 0.7413], ["O", 0.1911, 0.1643, 0.6903], ["Sc", 0.1423, 0.8144, 0.7243], ["Sc", 0.3404, 0.6242, 0.8907], ["O", 0.0085, 0.5006, 0.961], ["O", 0.9852, 0.3054, 0.8446], ["Sc", 0.1855, 0.6529, 0.9425], ["O", 0.3248, 0.7749, 0.8051], ["Sc", 0.521, 0.4501, 0.8532], ["N", 0.1692, 0.966, 0.9068], ["Sc", 0.2026, 0.3753, 0.8402], ["O", 0.8699, 0.8677, 0.9123], ["O", 0.677, 0.5315, 0.8809], ["O", 0.0118, 0.9957, 0.642], ["Sc", 0.5029, 0.6525, 0.6641], ["O", 0.3811, 0.503, 0.8615], ["O", 0.6652, 0.9886, 0.9114], ["O", 0.5018, 0.328, 0.6907], ["O", 0.4439, 0.6243, 0.7485], ["O", 0.0667, 0.5625, 0.7929], ["O", 0.9785, 0.6402, 0.7398], ["Sc", 0.3361, 0.3209, 0.665], ["O", 0.2085, 0.5799, 0.8504], ["Sc", 0.8284, 0.3242, 0.6631], ["O", 0.1714, 0.3292, 0.6406], ["Sc", 0.3226, 0.6237, 0.717], ["Sc", 0.9897, 0.4738, 0.7208], ["O", 0.988, 0.341, 0.6883], ["Ca", 0.7635, 0.4948, 0.9254], ["O", 0.5115, 0.003, 0.6417], ["Sc", 0.428, 0.6831, 0.8287], ["O", 0.8226, 0.1529, 0.6413], ["Sc", 0.8957, 0.6141, 0.7787], ["O", 0.6845, 0.8587, 0.9622], ["Ca", 0.9146, 0.3302, 0.7911], ["O", 0.2359, 0.9824, 0.7499], ["Ca", 0.6714, 0.494, 0.7264], ["O", 0.4955, 0.7951, 0.6911], ["O", 0.3178, 0.4992, 0.8029], ["O", 0.5, 0.6669, 0.9157], ["Ca", 0.6474, 0.8022, 0.7301], ["O", 0.1562, 0.4892, 0.7411], ["O", 0.3316, 0.6478, 0.6396], ["Ca", 0.1935, 0.1965, 0.9355], ["Ca", 0.7941, 0.8257, 0.8074], ["Ca", 0.3335, 0.8252, 0.6653], ["N", 0.3425, 0.1592, 0.6428], ["Sc", 0.0029, 0.445, 0.8785], ["O", 0.5008, 0.4904, 0.6402], ["Sc", 0.8143, 0.1009, 0.8427], ["O", 0.2473, 0.8996, 0.8474], ["O", 0.209, 0.2113, 0.8546], ["N", 0.6224, 0.9889, 0.7473], ["O", 0.1678, 0.8252, 0.9594], ["O", 0.4986, 0.1162, 0.9036], ["Ca", 0.6797, 0.7533, 0.885], ["Sc", 0.1729, 0.8086, 0.885], ["Sc", 0.5685, 0.2878, 0.7937], ["O", 0.8547, 0.6716, 0.9578], ["O", 0.1607, 0.8259, 0.6403], ["Sc", 0.5128, 0.8171, 0.94], ["O", 0.1554, 0.6375, 0.6907], ["Sc", 0.1379, 0.6858, 0.828], ["O", 0.3476, 0.6809, 0.9643], ["O", 0.9797, 0.7472, 0.8106], ["O", 0.7767, 0.429, 0.8001], ["Sc", 0.3399, 0.9961, 0.9347], ["O", 0.6508, 0.6382, 0.6909], ["N", 0.1422, 0.5034, 0.9098], ["O", 0.3548, 0.0016, 0.6966], ["O", 0.3319, 0.1436, 0.9598], ["O", 0.8481, 0.3168, 0.7447], ["N", 0.8335, 0.6527, 0.6418], ["Sc", 0.6625, 0.9876, 0.665], ["Sc", 0.0047, 0.3377, 0.9369], ["Sc", 0.1733, 0.0007, 0.6646], ["O", 0.7394, 0.6688, 0.7646], ["Sc", 0.2566, 0.6119, 0.7751], ["O", 0.9965, 0.1695, 0.913], ["Ca", 0.2664, 0.9562, 0.7977], ["O", 0.8347, 0.9353, 0.8505], ["O", 0.8034, 0.9977, 0.6967], ["Sc", 0.1625, 0.4863, 0.6616], ["Sc", 0.6016, 0.9801, 0.7926], ["O", 0.492, 0.2794, 0.8328], ["O", 0.036, 0.8279, 0.6902], ["Sc", 0.9952, 0.6594, 0.6631], ["O", 0.5789, 0.7899, 0.7989], ["Ca", 0.0015, 0.1582, 0.6706], ["Sc", 0.6687, 0.1745, 0.9328], ["Sc", 0.5247, 0.5523, 0.7799], ["Sc", 0.4381, 0.9808, 0.7391], ["O", 0.9984, 0.4903, 0.6396], ["Ca", 0.8399, 0.8272, 0.6703], ["O", 0.8096, 0.0901, 0.8004], ["O", 0.8387, 0.3381, 0.9081], ["Sc", 0.4983, 0.162, 0.668], ["O", 0.6725, 0.1587, 0.6886], ["O", 0.6636, 0.322, 0.9575], ["O", 0.0037, 0.6257, 0.8673], ["O", 0.5073, 0.002, 0.959], ["N", 0.333, 0.8108, 0.9093], ["O", 0.8284, 0.1704, 0.9591], ["Ca", 0.329, 0.2085, 0.7301], ["O", 0.6638, 0.3227, 0.6409], ["Sc", 0.8396, 0.0074, 0.9355], ["Sc", 0.0023, 0.8528, 0.9396], ["Sc", 0.5236, 0.9623, 0.8808], ["O", 0.625, 0.5929, 0.8234], ["O", 0.3264, 0.4958, 0.6857], ["N", 0.5034, 0.3713, 0.7632]]}, "structure_after_r2scan": {"lattice_angstrom": [[9.567, 5.524, 0.0], [-9.567, 5.524, 0.0], [0.0, 0.0, 46.686]], "sites_fractional": [["Ga", 0.9978, 0.4982, 0.5993], ["Ga", 0.1651, 0.8326, 0.6005], ["Ga", 0.0018, 0.9982, 0.6019], ["Ga", 0.1668, 0.3298, 0.6006], ["Ga", 0.3326, 0.6642, 0.6], ["Ga", 0.3343, 0.1645, 0.6028], ["Ga", 0.4998, 0.4978, 0.5999], ["Ga", 0.6663, 0.8312, 0.6011], ["Ga", 0.4997, 0.0, 0.6015], ["Ga", 0.6649, 0.3315, 0.6003], ["Ga", 0.8334, 0.666, 0.6021], ["Ga", 0.8318, 0.1632, 0.6011], ["N", 0.166, 0.6653, 0.5871], ["N", 0.3338, 0.9982, 0.5874], ["N", 0.1673, 0.1645, 0.5875], ["N", 0.3327, 0.4975, 0.5869], ["N", 0.5, 0.8331, 0.5877], ["N", 0.4993, 0.3314, 0.587], ["N", 0.6659, 0.6659, 0.5872], ["N", 0.8339, 0.9979, 0.588], ["N", 0.6664, 0.1651, 0.5874], ["N", 0.8315, 0.4976, 0.5868], ["N", 0.9993, 0.8325, 0.587], ["N", 0.9991, 0.3302, 0.5875], ["Ga", 0.1667, 0.667, 0.5453], ["Ga", 0.3336, 0.0002, 0.5457], ["Ga", 0.167, 0.166, 0.5458], ["Ga", 0.3333, 0.4995, 0.5452], ["Ga", 0.5003, 0.8338, 0.5456], ["Ga", 0.4995, 0.3326, 0.5454], ["Ga", 0.667, 0.6668, 0.5456], ["Ga", 0.8339, 0.9996, 0.5458], ["Ga", 0.6665, 0.1665, 0.5455], ["Ga", 0.8327, 0.5, 0.5453], ["Ga", 0.9997, 0.8333, 0.5456], ["Ga", 0.9999, 0.3327, 0.5455], ["N", 0.0, 0.5, 0.5317], ["N", 0.1667, 0.8333, 0.5317], ["N", 0.0, 0.0, 0.5317], ["N", 0.1667, 0.3333, 0.5317], ["N", 0.3333, 0.6667, 0.5317], ["N", 0.3333, 0.1667, 0.5317], ["N", 0.5, 0.5, 0.5317], ["N", 0.6667, 0.8333, 0.5317], ["N", 0.5, 0.0, 0.5317], ["N", 0.6667, 0.3333, 0.5317], ["N", 0.8333, 0.6667, 0.5317], ["N", 0.8333, 0.1667, 0.5317], ["Ga", 0.0, 0.5, 0.4897], ["Ga", 0.1667, 0.8333, 0.4897], ["Ga", 0.0, 0.0, 0.4897], ["Ga", 0.1667, 0.3333, 0.4897], ["Ga", 0.3333, 0.6667, 0.4897], ["Ga", 0.3333, 0.1667, 0.4897], ["Ga", 0.5, 0.5, 0.4897], ["Ga", 0.6667, 0.8333, 0.4897], ["Ga", 0.5, 0.0, 0.4897], ["Ga", 0.6667, 0.3333, 0.4897], ["Ga", 0.8333, 0.6667, 0.4897], ["Ga", 0.8333, 0.1667, 0.4897], ["N", 0.1667, 0.6667, 0.476], ["N", 0.3333, 1.0, 0.476], ["N", 0.1667, 0.1667, 0.476], ["N", 0.3333, 0.5, 0.476], ["N", 0.5, 0.8333, 0.476], ["N", 0.5, 0.3333, 0.476], ["N", 0.6667, 0.6667, 0.476], ["N", 0.8333, 1.0, 0.476], ["N", 0.6667, 0.1667, 0.476], ["N", 0.8333, 0.5, 0.476], ["N", 0.0, 0.8333, 0.476], ["N", 1.0, 0.3333, 0.476], ["Ga", 0.1667, 0.6667, 0.4341], ["Ga", 0.3333, 1.0, 0.4341], ["Ga", 0.1667, 0.1667, 0.4341], ["Ga", 0.3333, 0.5, 0.4341], ["Ga", 0.5, 0.8333, 0.4341], ["Ga", 0.5, 0.3333, 0.4341], ["Ga", 0.6667, 0.6667, 0.4341], ["Ga", 0.8333, 1.0, 0.4341], ["Ga", 0.6667, 0.1667, 0.4341], ["Ga", 0.8333, 0.5, 0.4341], ["Ga", 0.0, 0.8333, 0.4341], ["Ga", 1.0, 0.3333, 0.4341], ["N", 0.0, 0.5, 0.4204], ["N", 0.1667, 0.8333, 0.4204], ["N", 0.0, 0.0, 0.4204], ["N", 0.1667, 0.3333, 0.4204], ["N", 0.3333, 0.6667, 0.4204], ["N", 0.3333, 0.1667, 0.4204], ["N", 0.5, 0.5, 0.4204], ["N", 0.6667, 0.8333, 0.4204], ["N", 0.5, 0.0, 0.4204], ["N", 0.6667, 0.3333, 0.4204], ["N", 0.8333, 0.6667, 0.4204], ["N", 0.8333, 0.1667, 0.4204], ["Ga", 0.0, 0.5, 0.3785], ["Ga", 0.1667, 0.8333, 0.3785], ["Ga", 0.0, 0.0, 0.3785], ["Ga", 0.1667, 0.3333, 0.3785], ["Ga", 0.3333, 0.6667, 0.3785], ["Ga", 0.3333, 0.1667, 0.3785], ["Ga", 0.5, 0.5, 0.3785], ["Ga", 0.6667, 0.8333, 0.3785], ["Ga", 0.5, 0.0, 0.3785], ["Ga", 0.6667, 0.3333, 0.3785], ["Ga", 0.8333, 0.6667, 0.3785], ["Ga", 0.8333, 0.1667, 0.3785], ["N", 0.1667, 0.6667, 0.3648], ["N", 0.3333, 1.0, 0.3648], ["N", 0.1667, 0.1667, 0.3648], ["N", 0.3333, 0.5, 0.3648], ["N", 0.5, 0.8333, 0.3648], ["N", 0.5, 0.3333, 0.3648], ["N", 0.6667, 0.6667, 0.3648], ["N", 0.8333, 1.0, 0.3648], ["N", 0.6667, 0.1667, 0.3648], ["N", 0.8333, 0.5, 0.3648], ["N", 0.0, 0.8333, 0.3648], ["N", 1.0, 0.3333, 0.3648], ["H", 0.3333, 1.0, 0.3429], ["H", 0.1667, 0.1667, 0.3429], ["H", 0.3333, 0.5, 0.3429], ["H", 0.5, 0.8333, 0.3429], ["H", 0.6667, 0.6667, 0.3429], ["H", 0.6667, 0.1667, 0.3429], ["H", 0.8333, 0.5, 0.3429], ["H", 0.0, 0.8333, 0.3429], ["H", 1.0, 0.3333, 0.3429], ["Ga", 0.998, 0.4998, 0.0006], ["Ga", 0.1661, 0.8341, 0.9998], ["Ga", 0.001, 0.0047, 0.0007], ["Ga", 0.1636, 0.3346, 0.9999], ["Ga", 0.335, 0.6709, 0.0027], ["Ga", 0.3322, 0.1645, 0.9985], ["Ga", 0.5, 0.5013, 0.007], ["Ga", 0.6701, 0.8393, 0.0004], ["Ga", 0.5007, 0.0022, 0.999], ["Ga", 0.6671, 0.3342, 0.997], ["Ga", 0.8362, 0.6663, 0.9967], ["Ga", 0.8316, 0.1691, 0.9993], ["N", 0.1652, 0.668, 0.0145], ["N", 0.3335, 0.9997, 0.0135], ["N", 0.1694, 0.17, 0.0137], ["N", 0.3327, 0.501, 0.0144], ["N", 0.5034, 0.838, 0.0146], ["N", 0.5, 0.3331, 0.0128], ["N", 0.6699, 0.6691, 0.0127], ["N", 0.8356, 0.0053, 0.0142], ["N", 0.6656, 0.1692, 0.0131], ["N", 0.8303, 0.5003, 0.0129], ["N", 0.9986, 0.8343, 0.013], ["N", 0.9975, 0.3333, 0.0143], ["Ga", 0.1656, 0.667, 0.0558], ["Ga", 0.3335, 0.9995, 0.0551], ["Ga", 0.1672, 0.167, 0.0552], ["Ga", 0.3314, 0.4996, 0.0565], ["Ga", 0.501, 0.8352, 0.0558], ["Ga", 0.5002, 0.3308, 0.0556], ["Ga", 0.6697, 0.6691, 0.0557], ["Ga", 0.8342, 0.0018, 0.0556], ["Ga", 0.6667, 0.167, 0.0549], ["Ga", 0.8325, 0.4999, 0.0547], ["Ga", 0.9998, 0.8332, 0.0549], ["Ga", 0.999, 0.3329, 0.0555], ["N", 0.0, 0.5, 0.0693], ["N", 0.1667, 0.8333, 0.0693], ["N", 0.0, 0.0, 0.0693], ["N", 0.1667, 0.3333, 0.0693], ["N", 0.3333, 0.6667, 0.0693], ["N", 0.3333, 0.1667, 0.0693], ["N", 0.5, 0.5, 0.0693], ["N", 0.6667, 0.8333, 0.0693], ["N", 0.5, 0.0, 0.0693], ["N", 0.6667, 0.3333, 0.0693], ["N", 0.8333, 0.6667, 0.0693], ["N", 0.8333, 0.1667, 0.0693], ["Ga", 0.0, 0.5, 0.1113], ["Ga", 0.1667, 0.8333, 0.1113], ["Ga", 0.0, 0.0, 0.1113], ["Ga", 0.1667, 0.3333, 0.1113], ["Ga", 0.3333, 0.6667, 0.1113], ["Ga", 0.3333, 0.1667, 0.1113], ["Ga", 0.5, 0.5, 0.1113], ["Ga", 0.6667, 0.8333, 0.1113], ["Ga", 0.5, 0.0, 0.1113], ["Ga", 0.6667, 0.3333, 0.1113], ["Ga", 0.8333, 0.6667, 0.1113], ["Ga", 0.8333, 0.1667, 0.1113], ["N", 0.1667, 0.6667, 0.125], ["N", 0.3333, 1.0, 0.125], ["N", 0.1667, 0.1667, 0.125], ["N", 0.3333, 0.5, 0.125], ["N", 0.5, 0.8333, 0.125], ["N", 0.5, 0.3333, 0.125], ["N", 0.6667, 0.6667, 0.125], ["N", 0.8333, 1.0, 0.125], ["N", 0.6667, 0.1667, 0.125], ["N", 0.8333, 0.5, 0.125], ["N", 0.0, 0.8333, 0.125], ["N", 1.0, 0.3333, 0.125], ["Ga", 0.1667, 0.6667, 0.1669], ["Ga", 0.3333, 1.0, 0.1669], ["Ga", 0.1667, 0.1667, 0.1669], ["Ga", 0.3333, 0.5, 0.1669], ["Ga", 0.5, 0.8333, 0.1669], ["Ga", 0.5, 0.3333, 0.1669], ["Ga", 0.6667, 0.6667, 0.1669], ["Ga", 0.8333, 1.0, 0.1669], ["Ga", 0.6667, 0.1667, 0.1669], ["Ga", 0.8333, 0.5, 0.1669], ["Ga", 0.0, 0.8333, 0.1669], ["Ga", 1.0, 0.3333, 0.1669], ["N", 0.0, 0.5, 0.1806], ["N", 0.1667, 0.8333, 0.1806], ["N", 0.0, 0.0, 0.1806], ["N", 0.1667, 0.3333, 0.1806], ["N", 0.3333, 0.6667, 0.1806], ["N", 0.3333, 0.1667, 0.1806], ["N", 0.5, 0.5, 0.1806], ["N", 0.6667, 0.8333, 0.1806], ["N", 0.5, 0.0, 0.1806], ["N", 0.6667, 0.3333, 0.1806], ["N", 0.8333, 0.6667, 0.1806], ["N", 0.8333, 0.1667, 0.1806], ["Ga", 0.0, 0.5, 0.2225], ["Ga", 0.1667, 0.8333, 0.2225], ["Ga", 0.0, 0.0, 0.2225], ["Ga", 0.1667, 0.3333, 0.2225], ["Ga", 0.3333, 0.6667, 0.2225], ["Ga", 0.3333, 0.1667, 0.2225], ["Ga", 0.5, 0.5, 0.2225], ["Ga", 0.6667, 0.8333, 0.2225], ["Ga", 0.5, 0.0, 0.2225], ["Ga", 0.6667, 0.3333, 0.2225], ["Ga", 0.8333, 0.6667, 0.2225], ["Ga", 0.8333, 0.1667, 0.2225], ["N", 0.1667, 0.6667, 0.2362], ["N", 0.3333, 1.0, 0.2362], ["N", 0.1667, 0.1667, 0.2362], ["N", 0.3333, 0.5, 0.2362], ["N", 0.5, 0.8333, 0.2362], ["N", 0.5, 0.3333, 0.2362], ["N", 0.6667, 0.6667, 0.2362], ["N", 0.8333, 1.0, 0.2362], ["N", 0.6667, 0.1667, 0.2362], ["N", 0.8333, 0.5, 0.2362], ["N", 0.0, 0.8333, 0.2362], ["N", 1.0, 0.3333, 0.2362], ["H", 0.3333, 1.0, 0.2581], ["H", 0.1667, 0.1667, 0.2581], ["H", 0.3333, 0.5, 0.2581], ["H", 0.5, 0.8333, 0.2581], ["H", 0.6667, 0.6667, 0.2581], ["H", 0.6667, 0.1667, 0.2581], ["H", 0.8333, 0.5, 0.2581], ["H", 0.0, 0.8333, 0.2581], ["H", 1.0, 0.3333, 0.2581], ["O", 0.8299, 0.4891, 0.6879], ["Sc", 0.7707, 0.1416, 0.7229], ["Ca", 0.0192, 0.0403, 0.8786], ["Ca", 0.3455, 0.1266, 0.8672], ["O", 0.1542, 0.3391, 0.9614], ["O", 0.6178, 0.0693, 0.8438], ["O", 0.4942, 0.7958, 0.8642], ["O", 0.9977, 0.0096, 0.9609], ["Sc", 0.6696, 0.5001, 0.6626], ["Ca", 0.7907, 0.5549, 0.8421], ["O", 0.6576, 0.8307, 0.6415], ["O", 0.487, 0.0863, 0.7802], ["O", 0.2956, 0.784, 0.7408], ["O", 0.1879, 0.1685, 0.6901], ["Sc", 0.136, 0.8211, 0.7253], ["Sc", 0.3328, 0.6347, 0.8903], ["O", 0.0086, 0.5031, 0.9617], ["O", 0.9785, 0.3118, 0.8451], ["Sc", 0.1793, 0.6592, 0.9425], ["O", 0.3111, 0.7834, 0.8052], ["Sc", 0.4921, 0.4401, 0.8515], ["N", 0.1628, 0.9711, 0.9068], ["Sc", 0.1944, 0.3918, 0.8402], ["O", 0.8618, 0.8701, 0.9114], ["O", 0.6473, 0.5195, 0.8799], ["O", 0.0096, 0.9997, 0.6418], ["Sc", 0.5004, 0.6568, 0.6642], ["O", 0.378, 0.5261, 0.8592], ["O", 0.6604, 0.9944, 0.9117], ["O", 0.5003, 0.3327, 0.6904], ["O", 0.438, 0.6335, 0.7489], ["O", 0.0557, 0.571, 0.7925], ["O", 0.9706, 0.6455, 0.7397], ["Sc", 0.3342, 0.3259, 0.6653], ["O", 0.1929, 0.5892, 0.8507], ["Sc", 0.826, 0.3277, 0.663], ["O", 0.1702, 0.3337, 0.6407], ["Sc", 0.3187, 0.6291, 0.7172], ["Sc", 0.9835, 0.4802, 0.7203], ["O", 0.9846, 0.3447, 0.6883], ["Ca", 0.7464, 0.4951, 0.9241], ["O", 0.5083, 0.006, 0.6418], ["Sc", 0.4164, 0.6961, 0.8284], ["O", 0.8204, 0.1565, 0.6412], ["Sc", 0.8834, 0.6154, 0.7787], ["O", 0.6793, 0.8621, 0.962], ["Ca", 0.9102, 0.3384, 0.7897], ["O", 0.2272, 0.9874, 0.7511], ["Ca", 0.6651, 0.4961, 0.7265], ["O", 0.4931, 0.8002, 0.6908], ["O", 0.305, 0.5086, 0.8026], ["O", 0.4916, 0.6713, 0.9152], ["Ca", 0.6458, 0.8027, 0.7302], ["O", 0.1495, 0.4963, 0.741], ["O", 0.3292, 0.6526, 0.6398], ["Ca", 0.1904, 0.1996, 0.9349], ["Ca", 0.7832, 0.8207, 0.8082], ["Ca", 0.3307, 0.8302, 0.6659], ["N", 0.3406, 0.1637, 0.6428], ["Sc", 0.9931, 0.4524, 0.8787], ["O", 0.4993, 0.4945, 0.6403], ["Sc", 0.8103, 0.1089, 0.8417], ["O", 0.2307, 0.9053, 0.8473], ["O", 0.2231, 0.2409, 0.8572], ["N", 0.6195, 0.9913, 0.746], ["O", 0.1614, 0.8295, 0.9596], ["O", 0.4939, 0.1231, 0.9043], ["Ca", 0.6681, 0.7535, 0.8839], ["Sc", 0.1629, 0.8117, 0.8848], ["Sc", 0.5607, 0.2912, 0.7928], ["O", 0.8482, 0.6714, 0.9573], ["O", 0.1588, 0.8294, 0.6403], ["Sc", 0.508, 0.823, 0.9397], ["O", 0.1517, 0.6409, 0.6904], ["Sc", 0.1206, 0.6938, 0.8276], ["O", 0.3423, 0.6868, 0.9641], ["O", 0.9551, 0.7404, 0.812], ["O", 0.767, 0.4288, 0.7994], ["Sc", 0.3351, 0.0001, 0.9347], ["O", 0.6484, 0.6426, 0.6908], ["N", 0.1345, 0.5109, 0.9097], ["O", 0.3515, 0.0091, 0.6969], ["O", 0.3276, 0.1483, 0.9599], ["O", 0.8413, 0.3225, 0.7438], ["N", 0.8317, 0.6565, 0.6417], ["Sc", 0.6596, 0.9901, 0.6653], ["Sc", 0.0022, 0.3423, 0.9368], ["Sc", 0.1703, 0.0051, 0.6647], ["O", 0.7281, 0.6707, 0.764], ["Sc", 0.2472, 0.6224, 0.7747], ["O", 0.992, 0.1735, 0.9129], ["Ca", 0.2752, 0.9752, 0.7988], ["O", 0.83, 0.9433, 0.85], ["O", 0.8029, 0.0021, 0.6962], ["Sc", 0.1603, 0.4904, 0.6619], ["Sc", 0.6045, 0.9895, 0.7908], ["O", 0.4728, 0.2696, 0.8309], ["O", 0.0337, 0.8329, 0.6902], ["Sc", 0.9938, 0.6637, 0.6633], ["O", 0.5729, 0.7981, 0.7997], ["Ca", 0.9994, 0.1628, 0.6704], ["Sc", 0.6655, 0.1808, 0.933], ["Sc", 0.5133, 0.5535, 0.7798], ["Sc", 0.4362, 0.987, 0.7385], ["O", 0.9965, 0.4935, 0.6396], ["Ca", 0.8378, 0.8316, 0.6705], ["O", 0.8091, 0.1026, 0.7993], ["O", 0.8318, 0.3436, 0.9086], ["Sc", 0.4963, 0.1663, 0.6683], ["O", 0.6698, 0.1623, 0.6885], ["O", 0.6596, 0.3276, 0.9579], ["O", 0.9865, 0.6302, 0.8684], ["O", 0.5028, 0.0056, 0.9591], ["N", 0.3274, 0.8186, 0.9094], ["O", 0.8253, 0.1747, 0.9591], ["Ca", 0.3214, 0.208, 0.7299], ["O", 0.6616, 0.3265, 0.6409], ["Sc", 0.834, 0.0108, 0.935], ["Sc", 0.9938, 0.8544, 0.9389], ["Sc", 0.5227, 0.9737, 0.8809], ["O", 0.6096, 0.5823, 0.8219], ["O", 0.3242, 0.5005, 0.6859], ["N", 0.4924, 0.3733, 0.7625]]}, "definitions": "The barrier for holes is the channel's valence edge less the insulator's, and that for electrons is the insulator's conduction edge less the channel's. By our own rule, the glass's valence edge passes over one filled level for every 20 anions, which in oxides usually puts it 0.2 to 0.7 eV under the highest, and with nitrogen can put it further. Its conduction edge passes over up to as many empty levels that are spread over fewer than ten atoms.", "run_times": ["r²SCAN and HSE06 on the channel's crystal (4 atoms): 11 s on 16 vCPUs (Intel Xeon).", "melt, quench and vibrations of the glass with PET-MAD, 6 runs (105 atoms): 922 to 1,402 s each on 4 vCPUs (AMD EPYC, Intel Xeon).", "r²SCAN relaxation of the glass in the DFT code, 6 runs (105 atoms): 171 to 815 s each on 16 vCPUs (AMD EPYC, Intel Xeon).", "levels of the glass in the DFT code, once with HSE06 and twice with dielectric-dependent PBE0, 6 runs (105 atoms): 298 to 610 s each on 16 vCPUs (AMD EPYC, Intel Xeon).", "melt and quench of the insulator on the channel with PET-MAD, 10 runs (291 atoms): 600 to 1,014 s each on 16 vCPUs (AMD EPYC, Intel Xeon).", "r²SCAN relaxation of the stack in the DFT code, 10 runs (381 atoms): 415 to 876 s each on 16 vCPUs (AMD EPYC, Intel Xeon)."]}